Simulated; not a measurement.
{"formula": "Rh2CuAl3", "space_group": "P4/mmm", "property": "electric field gradients and quadrupole couplings", "method": {"name": "r²SCAN", "program": "dft", "known_error": "In our tests on 74 crystals, 83 quadrupole couplings of various elements lay typically 10% from the measured ones, and within 25% four times in five, though small ones can be far off."}, "notes": ["The gradients are for atoms at rest. Vzz is the tensor's principal value of largest size. A coupling is the size of eQVzz/h, for the isotope's tabulated quadrupole moment Q (Stone, IAEA, INDC(NDS)-0833, 2021). A site's number counts its element's sites in the structure's order."], "caution": "Some of these results are doubtful; see the notes after them.", "values": {"sites": {"Rh": {"Vzz_1e21_V_per_m2": 1.54, "asymmetry": 0.0}, "Cu": {"Vzz_1e21_V_per_m2": -1.02, "asymmetry": 0.0, "Vzz_axis": "along c", "isotope": "63Cu", "quadrupole_coupling_size_MHz": 5.42, "highest_NQR_line_MHz": 2.71}, "Al1": {"Vzz_1e21_V_per_m2": -0.14, "asymmetry": 0.0, "isotope": "27Al", "quadrupole_coupling_size_MHz": 0.509, "highest_NQR_line_MHz": 0.153}, "Al2": {"Vzz_1e21_V_per_m2": -0.36, "asymmetry": 0.0, "isotope": "27Al", "quadrupole_coupling_size_MHz": 1.27, "highest_NQR_line_MHz": 0.382}}}, "structure": {"cell": {"a": 2.958, "c": 8.994}, "sites": [["Rh", "2g", 0, 0, 0.3311], ["Cu", "1a", 0, 0, 0], ["Al", "1d", 0.5, 0.5, 0.5], ["Al", "2h", 0.5, 0.5, 0.1651]], "relaxed_in": "r²SCAN", "starting_structure": "a calculated one from the Alexandria database"}, "ground_state": {"method": "r²SCAN", "program": "dft", "energy_above_hull_meV_per_atom": 32, "magnetic_order": "none"}, "notes_on_the_results": {"notes": ["By Löwdin's projections, Cu's d orbitals hold 9.71 electrons, and dxy + dx²−y² − (dxz + dyz)/2 − dz² is −0.02, with z along the axis of Vzz. These counts move charge from anions to cations, so they compare only between sites with like neighbours, and to about 0.03 electron. A positive imbalance makes Vzz more positive, but uneven p orbitals, which aren't counted, often outweigh it.", "At Rh, Al1 and Al2, a coarser mesh of k-points may change the gradient by up to a quarter, or by 0.04 × 10²¹ V/m² where it is small."]}, "run_times": {"this_property": ["r²SCAN single point with electric field gradients (6 atoms, 4,800 k-points): 11 s on 16 vCPUs (AMD EPYC).", "r²SCAN single point with electric field gradients (6 atoms, 2,250 k-points): 18 s on 4 vCPUs (AMD EPYC).", "r²SCAN single point (6 atoms, 1,152 k-points): 16 s on 4 vCPUs (AMD EPYC).", "Together these used 5.2 vCPU-minutes."]}}